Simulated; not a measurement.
{"defect": "a vacancy of Si", "passivant": "H", "place": "2.9 Å into the Si₀.₇₅Ge₀.₂₅ from interface 1, strained Si₀.₇₅Ge₀.₂₅(110) under SiO₂", "stack": "SiO₂ on strained Si₀.₇₅Ge₀.₂₅(110)", "series": ["H at one Si vacancy (at Si103, a vacancy of Si) in a stack of SiO₂ on strained Si₀.₇₅Ge₀.₂₅(110), by the number of passivating atoms"], "model": "The clean cell has 231 atoms and is 10.9 × 11.5 Å in the plane. It repeats 19 Å of Si₀.₇₅Ge₀.₂₅ and 12 Å of amorphous SiO₂, with no vacuum. In the plane the Si₀.₇₅Ge₀.₂₅ has r²SCAN's lattice constant of Si (a = 5.444 Å). The alloy has its share of Ge in each plane, at random, but its atoms that bond to the film's anions are all Si, and so are those that bear H. Its band edges are those of a 16-atom cell, which in r²SCAN lay within 0.06 eV (about 10% of the gap) of the mean of six random 64-atom ones. The film is one small, fully bonded network of about 2.3 g/cm³, which stands in for the glass. The channel's atoms with one, two and three bonds to O number 10, 1 and 0 at interface 1, and 10, 0 and 0 at interface 2. The cell has the bonds of a model of SiO₂ on Si(110). That is one of 48 networks that were annealed by switching bonds under a model of springs, with six H atoms on chosen sorts of site. The learned potential PET-MAD relaxed the lowest, and r²SCAN chose among eight for a low energy, a clean gap, a small field in the channel and a usual density. The cell was aged until 47 anneals and pushes with PET-MAD proposed nothing that r²SCAN put 0.01 eV lower. r²SCAN then relaxed its atoms and its period. A real interface has many local structures, and this is only one.", "method": "Plane-wave PAW DFT in our DFT code, with waves that fade out about a cutoff of 510 eV and end at 561, the one k-point (¼, ¼, ¼) and 0.01 eV of Gaussian smearing. The meta-GGA r²SCAN and the screened hybrid HSE06 each relaxed all the atoms, at a fixed lattice. The learned potential PET-MAD, which knows no charge, relaxed 74 starts of the bare defect and 46 with the passivant, and proposed their forms. Rough neutral single points, and then the relaxed states' orbitals, suggested which charges could be stable with the Fermi level between about -0.3 and 1.1 eV on HSE06's scale below. No charge past ±4 was tried, nor past ±2 in a cell that differs from the clean one only by an O atom or an added H. r²SCAN relaxed the likeliest forms, and any that were built by rule, with the charge +2, +1, 0, −1, −2, −3 or −4 when bare and +1, 0, −1, −2 or −3 with the passivant. In each charge that the bare defect or the passivated one held, it also relaxed any new form among the lowest two that another learned potential found from those forms and 32 or more distortions. For the bare and the passivated defect that search had two rounds, whose starts and forms are counted together, repeats included. The second had more and other distortions, and handed up to twice as many forms to r²SCAN. HSE06 relaxed the lowest of them, and further starts. Each charge's lowest state was then solved again with a free spin and a search for lower electronic states. A charge counts only if it stays at the defect, and its periodic images are removed by this study's own solution of Komsa and Pasquarello's model for layered dielectrics. The single points are only of the charges that HSE06 holds. So small a cell can't show a shallow level. A layer's band edges are calculated apart, in the same functional on a k-mesh, and lined up by the potential at its inner atoms. They are the bulk material's, and lack a thin layer's confinement, though a monolayer's are those of the lone sheet. A crystal's have r²SCAN's shift from spin–orbit coupling, which nothing else has, and a glass's lie in the tails of its bands. No energy has vibrations or temperature.", "known_errors": "Against 10 measured activation energies of H₂'s reaction with dangling bonds and of the H's loss, with zero-point terms, HSE06 was 0.35 eV off on average (16% of their size). That missed our marks, but beat predicting no change between like cases. The others' mean misses were: HISS 0.36 eV (17%), r²SCAN 0.39 eV (18%). At the Si and Ge of a channel, its barriers counted from H₂ in the gas were on average 0.33 eV too low (21%), and its energies to free an H atom 0.48 eV too high (18%). Some of the measured barriers count from H₂ dissolved in the oxide, which could move that first error by 0.1 eV (6%) either way. Those are all in Si, SiGe, SiC or SiO₂, and no other material's, passivant's or step's energy was checked. r²SCAN's anharmonic X–H stretches were on average 2.6% from 12 measured ones, some of them on free surfaces. That failed our check, as it did no better between like cases than predicting no change. Against 10 measured levels of dangling bonds at Si and SiC under SiO₂, HSE06 was 0.58 eV off on average (28% of the gap). That failed our check, as it did no better between like cases than predicting no change. On Si its +1/0 levels were on average 0.31 eV too low (28%), and its 0/−1 levels 0.13 eV too high (12%). On SiC those of a C adatom over a second-layer C, which may not be the measured centre, were 2.01 eV too high (62%). Against 46 measured levels of main-group defects in bulk crystals, placed in the middle of such stacks' channels, HSE06 gave a value for 43, and was 0.13 eV off on average (7% of the gap). That missed our marks, but beat predicting no change between like cases. Against 24 measured levels of transition metals placed likewise, HSE06 was 0.18 eV off on average (13% of the gap). That passed our check. Against 9 measured levels in insulators, which are less surely assigned, HSE06 gave a value for 7, and was 0.54 eV off on average (8% of the insulator's calculated gap), mostly too low. That missed our marks, but beat predicting no change between like cases. Against 36 measured valence offsets at insulators, HSE06 was 0.73 eV off on average (36% of their size), mostly too low. That missed our marks, but beat predicting no change between like cases. HSE06's isotropic hyperfine couplings were a median of 22% from 9 measured ones. That missed our marks, but beat predicting no change between like cases. A 4×4 k-mesh moved r²SCAN's formation energies of seven defects by up to 0.03 eV (about 1%) in a stack on Si that is 12 Å wide, and a Si vacancy's by 0.18 eV (about 5%) in one of 11 Å. The search for forms had one round unless the method says two, and it can miss a lower one, above all in a glass. After one round, a harder search put some charge over 0.1 eV lower in r²SCAN in 18 of 70 random defects, by 0.55 eV on average (19% of those formation energies) and up to 1.3. After two, a third round did so in 8 of 50 others, by 0.47 eV on average (23% of those formation energies) and up to 1.0. A state with fewer than two unpaired electrons had our DFT code's light search for lower electronic states, and its standard one lowered none of 180 such states. In 139 defects, VASP's r²SCAN levels on the same structures differed by 0.02 eV on average (0.8% of the first layer's HSE06 gap). In 73 cases drawn at random, a wider search from another seed found a passivated form over 0.1 eV lower in r²SCAN for 21, by up to 3.44 eV (74% of its binding energy). In 69 cases, VASP's r²SCAN binding energy on the same structures differed by 0.03 eV on average (0.5%).", "notes": ["The lone interstitial: In HSE06's charge +1 it brings the new bonds Si57–H232 and Si65–H232. In HSE06's charge −1 it brings the new bond Si65–H232.", "At a level outside the gap of Si₀.₇₅Ge₀.₂₅, one of the two charges would in time give its carrier to those bands. It stays at the defect here, since this thin cell's gap is wider or its own atoms hold it.", "Bare: In HSE06 these atoms have left their sites in the clean stack, by up to 2.4 Å: in charge +1 and 0, Si119. The energies and levels of such a charge include that rearrangement.", "Bare: In HSE06's charge +1 and 0 the defect's rebonding has left Si117 short of a bond, about 5 Å away and 1.1 Å into the Si₀.₇₅Ge₀.₂₅ from interface 1, strained Si₀.₇₅Ge₀.₂₅(110) under SiO₂. A carrier on such an atom counts as staying at the defect, but the place given and the model of the images don't follow it there. ", "With the passivant: In r²SCAN charge +1 lies 0.35 eV lower, by its relaxation alone, once the defect has moved to a site nearby, which isn't counted here.", "With the passivant: In HSE06 these atoms have left their sites in the clean stack, by up to 2.2 Å: in charge 0 and −1, O226. The energies and levels of such a charge include that rearrangement.", "With the passivant: In charge 0 and −1 the atoms ended in different forms in HSE06 and r²SCAN, so part of their difference is one of structure.", "Bare: In a separate study of the same states, a cell of twice the area moved HSE06's level 0/−1 by -0.15 eV (16% of the gap). So the levels aren't converged to better than that."], "conventions": "Edges, levels and orbitals count from each functional's own valence edge of Si₀.₇₅Ge₀.₂₅, where that layer comes nearest to the bare defect, though a lone interstitial inside that layer counts from the edge at its own place. A built-in field makes that edge vary with depth, which moves any energy that changes the charge. A binding energy is what it takes to remove the passivant, and a reaction energy is negative where passivation gives energy off. An energy at an edge or at mid-gap has the Fermi level there in Si₀.₇₅Ge₀.₂₅, and each defect in its lowest held charge. Atoms keep their numbers in the clean stack, added ones follow those, and z runs across the layers. Each near atom is at its periodic image nearest the defect, so a bond may cross the cell's edge. An IAO charge is an atom's charge in our DFT code's intrinsic atomic orbitals.", "band_edges_eV": {"HSE06": {"Si₀.₇₅Ge₀.₂₅": {"valence": 0.0, "conduction": 0.9}, "amorphous SiO₂": {"valence": -3.82, "conduction": 3.66}}, "HISS": {"Si₀.₇₅Ge₀.₂₅": {"valence": 0.0, "conduction": 1.16}, "amorphous SiO₂": {"valence": -4.32, "conduction": 4.22}}, "TASK": {"Si₀.₇₅Ge₀.₂₅": {"valence": 0.0, "conduction": 0.82}, "amorphous SiO₂": {"valence": -3.56, "conduction": 4.94}}, "r²SCAN": {"Si₀.₇₅Ge₀.₂₅": {"valence": 0.0, "conduction": 0.55}, "amorphous SiO₂": {"valence": -3.21, "conduction": 3.15}}, "G₀W₀ from HSE06, in the bulk crystal, on HSE06's scale, with no like correction to the defect's levels": {"known_error": "G₀W₀'s edges aren't shown to be better than the hybrids'. It has no vertex terms or vibrations, its gap of Si is 1.41 eV, or 26% over the 1.12 measured at room temperature, and a start from r²SCAN made seven crystals' gaps 6 to 15% narrower.", "Si₀.₇₅Ge₀.₂₅": {"valence": -0.55, "conduction": 0.61}}}, "binding_energy_eV": {"against a free H atom": {"with both in charge +1": {"HSE06": 2.89, "HISS": 2.91, "r²SCAN": 3.02}, "with both in charge 0": {"HSE06": 2.85, "HISS": 3.04, "r²SCAN": 2.94}, "with both in charge −2": {"HSE06": 2.64, "HISS": 2.82, "r²SCAN": 2.76}, "at the valence edge": {"HSE06": 2.85, "HISS": 3.02, "r²SCAN": 2.94}, "at mid-gap": {"HSE06": 2.88, "HISS": 3.04, "r²SCAN": 3.0}, "at the conduction edge": {"HSE06": 3.02, "r²SCAN": 3.16}}, "against interstitial H, as found at one place 9.5 Å into the Si₀.₇₅Ge₀.₂₅": {"at the valence edge, where HSE06 gives that the charge +1": {"HSE06": 1.68, "r²SCAN": 1.87}, "at mid-gap, where HSE06 gives that the charge +1": {"HSE06": 2.17, "r²SCAN": 2.21}, "at the conduction edge, where HSE06 gives that the charge −1": {"HSE06": 1.92, "r²SCAN": 2.11}}}, "reaction_energy_at_mid-gap_eV": {"exchanging atoms with H₂ molecules": {"HSE06": -0.62}}, "effect on the gap of Si₀.₇₅Ge₀.₂₅": {"bare, it has a deep level in the gap; with the passivant, it has a deep level in the gap": ["HSE06", "HISS", "TASK", "r²SCAN"]}, "lowest_held_charges_as_the_Fermi_level_rises_through_that_gap": {"bare": {"HSE06": ["0", "−2"], "HISS": ["+1", "0", "−1", "−2"], "TASK": ["0", "−2"], "r²SCAN": ["0", "−2"]}, "passivated": {"HSE06": ["0", "−1"], "HISS": ["0", "−1"], "TASK": ["0", "−1"], "r²SCAN": ["0", "−1"]}}, "charge_transition_levels_eV": {"bare": {"+1/0": {"HSE06": -0.21, "HISS": 0.02, "TASK": -0.39, "r²SCAN": -0.35}, "0/−2": {"HSE06": 0.74, "HISS": 1.03, "TASK": 0.57, "r²SCAN": 0.5}}, "passivated": {"+1/0": {"HSE06": -0.17, "HISS": -0.1, "TASK": -0.13, "r²SCAN": -0.26}, "0/−1": {"HSE06": 0.41, "HISS": 0.69, "TASK": 0.3, "r²SCAN": 0.22}, "−1/−2": {"HSE06": 1.27, "HISS": 1.6, "TASK": 0.94}}}, "agreement_of_the_functionals": {"spread_of_the_binding_energy_at_mid-gap": "0.16 eV, or 6% of HSE06's binding energy", "all_give_the_reaction_with_the_elements_one_sign": true}, "bare_at_mid-gap_in_HSE06": [{"charge": "0", "net_spin_moment_mu_B": 0, "atoms": [{"atom": "Si97", "bonds_angstrom": {"Si85": 2.363, "Si99": 2.378, "Si119": 2.383, "Si112": 2.485}, "bond_angles_degrees": [102.9, 103.7, 104.1, 110.4, 117.5, 117.6], "iao_charge": -0.06, "iao_charge_in_the_clean_stack": -0.06}, {"atom": "Si114", "bonds_angstrom": {"O226": 1.674, "Si116": 2.341, "Si120": 2.362, "Si119": 2.374}, "bond_angles_degrees": [95.7, 95.8, 107.8, 114.5, 114.9, 122.5], "iao_charge": 0.44, "iao_charge_in_the_clean_stack": 0.52}, {"atom": "Ge87", "bonds_angstrom": {"Si88": 2.427, "Si96": 2.442, "Ge78": 2.492}, "bond_angles_degrees": [96.8, 97.9, 100.5], "iao_charge": -0.28, "iao_charge_in_the_clean_stack": -0.07}, {"atom": "Ge105", "bonds_angstrom": {"Si113": 2.429, "Si104": 2.44, "Si95": 2.445, "Si119": 2.48}, "bond_angles_degrees": [92.4, 102.7, 103.0, 105.9, 123.8, 124.6], "iao_charge": -0.1, "iao_charge_in_the_clean_stack": -0.08}, {"atom": "Si112", "bonds_angstrom": {"O161": 1.642, "Si109": 2.369, "Ge101": 2.415, "Si97": 2.485}, "bond_angles_degrees": [104.4, 105.5, 106.2, 108.2, 114.2, 117.7], "iao_charge": 0.58, "iao_charge_in_the_clean_stack": 0.53}, {"atom": "Si119", "bonds_angstrom": {"O186": 1.716, "Si114": 2.374, "Si97": 2.383, "Ge105": 2.48}, "bond_angles_degrees": [90.7, 97.8, 107.2, 111.7, 113.7, 132.3], "iao_charge": 0.5, "iao_charge_in_the_clean_stack": 0.49}, {"atom": "Si117", "bonds_angstrom": {"O205": 1.602, "Si113": 2.281, "Ge106": 2.313}, "bond_angles_degrees": [116.3, 117.1, 126.4], "iao_charge": 0.83, "iao_charge_in_the_clean_stack": 0.55}], "distances_across_the_defect_angstrom": {"Ge87–Ge105": 3.5, "Si114–Ge87": 3.68, "Si114–Ge105": 3.91, "Si97–Ge87": 4.02, "Si97–Ge105": 4.03, "Si97–Si114": 4.35}, "new_bonds_angstrom": {"Si97–Si112": 2.48, "Ge105–Si119": 2.48, "Si114–Si119": 2.37}, "broken_bonds_angstrom": {"Si112–Si119": 4.16, "Si117–Si119": 3.93}, "largest_move_of_a_host_atom_angstrom": {"within 5 Å": 2.36, "beyond": 1.04}, "localised_orbitals": [{"eV": -0.51, "spin": "both", "filling": 1.0, "share_on_the_near_atoms": 0.39, "largest_shares": {"Ge87": 0.17, "Si88": 0.04, "Ge78": 0.04, "Si96": 0.03}}], "included_correction_for_periodic_images_eV": -0.01}], "passivated_in_HSE06": [{"charge": "+1", "net_spin_moment_mu_B": 0, "atoms": [{"atom": "H232", "bonds_angstrom": {"Si114": 1.487}, "iao_charge": -0.15}, {"atom": "Si97", "bonds_angstrom": {"Si85": 2.374, "Si119": 2.386, "Si99": 2.402, "Ge87": 2.708}, "bond_angles_degrees": [97.3, 98.9, 102.5, 103.3, 109.1, 143.3], "iao_charge": -0.03, "iao_charge_in_the_clean_stack": -0.06}, {"atom": "Si114", "bonds_angstrom": {"H232": 1.487, "O226": 1.635, "Si116": 2.315, "Si120": 2.35}, "bond_angles_degrees": [104.4, 106.5, 109.1, 110.7, 112.5, 113.8], "iao_charge": 0.62, "iao_charge_in_the_clean_stack": 0.52}, {"atom": "Ge87", "bonds_angstrom": {"Si88": 2.43, "Ge78": 2.442, "Si96": 2.534, "Si97": 2.708}, "bond_angles_degrees": [99.0, 100.1, 100.6, 101.2, 107.6, 144.9], "iao_charge": -0.06, "iao_charge_in_the_clean_stack": -0.07}, {"atom": "Ge105", "bonds_angstrom": {"Si95": 2.377, "Si113": 2.378, "Si104": 2.383}, "bond_angles_degrees": [113.2, 116.4, 118.1], "iao_charge": 0.1, "iao_charge_in_the_clean_stack": -0.08}], "distances_across_the_defect_angstrom": {"Si97–Ge87": 2.71, "Si97–Si114": 3.85, "Si97–Ge105": 3.96, "Si114–Ge87": 3.97, "Ge87–Ge105": 4.02, "Si114–Ge105": 4.38}, "new_bonds_angstrom": {"Ge87–Si97": 2.71, "Si114–H232": 1.49}, "largest_move_of_a_host_atom_angstrom": {"within 5 Å": 0.56, "beyond": 0.46}, "localised_orbitals": [{"eV": 0.04, "spin": "both", "filling": 0.0, "share_on_the_near_atoms": 0.57, "largest_shares": {"Ge105": 0.34}}, {"eV": 0.86, "spin": "both", "filling": 0.0, "share_on_the_near_atoms": 0.57, "largest_shares": {"Ge87": 0.14, "Si97": 0.13, "Si96": 0.1, "Si76": 0.05}}], "included_correction_for_periodic_images_eV": 0.03}, {"charge": "0", "net_spin_moment_mu_B": 1, "atoms": [{"atom": "H232", "bonds_angstrom": {"Si114": 1.493}, "iao_charge": -0.1}, {"atom": "Si97", "bonds_angstrom": {"Si119": 2.361, "Si85": 2.403, "Si99": 2.432, "Ge87": 2.569}, "bond_angles_degrees": [96.1, 96.6, 104.8, 106.2, 106.8, 141.8], "iao_charge": -0.03, "iao_charge_in_the_clean_stack": -0.06}, {"atom": "Si114", "bonds_angstrom": {"H232": 1.493, "Si116": 2.328, "Si120": 2.334, "Si157": 2.345}, "bond_angles_degrees": [99.3, 101.1, 105.6, 113.1, 113.2, 120.9], "iao_charge": -0.09, "iao_charge_in_the_clean_stack": 0.52}, {"atom": "Ge87", "bonds_angstrom": {"Si88": 2.412, "Ge78": 2.441, "Si96": 2.504, "Si97": 2.569}, "bond_angles_degrees": [99.1, 99.7, 102.0, 102.2, 109.3, 142.4], "iao_charge": -0.05, "iao_charge_in_the_clean_stack": -0.07}, {"atom": "Ge105", "bonds_angstrom": {"Si104": 2.394, "Si95": 2.401, "Si113": 2.406}, "bond_angles_degrees": [109.6, 111.3, 112.3], "iao_charge": -0.12, "iao_charge_in_the_clean_stack": -0.08}, {"atom": "Si112", "bonds_angstrom": {"O161": 1.622, "O186": 1.634, "Si109": 2.316, "Ge101": 2.39}, "bond_angles_degrees": [98.7, 107.8, 108.4, 109.7, 111.8, 119.3], "iao_charge": 1.04, "iao_charge_in_the_clean_stack": 0.53}, {"atom": "Si119", "bonds_angstrom": {"O186": 1.636, "O226": 1.643, "Si117": 2.342, "Si97": 2.361}, "bond_angles_degrees": [92.8, 105.1, 105.4, 106.4, 119.6, 124.3], "iao_charge": 0.98, "iao_charge_in_the_clean_stack": 0.49}, {"atom": "O226", "bonds_angstrom": {"Si157": 1.633, "Si119": 1.643}, "bond_angles_degrees": [146.8], "iao_charge": -0.9, "iao_charge_in_the_clean_stack": -0.91}], "distances_across_the_defect_angstrom": {"Si97–Ge87": 2.57, "Si97–Ge105": 3.64, "Si97–Si114": 3.82, "Ge87–Ge105": 3.87, "Si114–Ge87": 4.13, "Si114–Ge105": 4.26}, "new_bonds_angstrom": {"Ge87–Si97": 2.57, "Si112–O186": 1.63, "Si114–Si157": 2.35, "Si114–H232": 1.49, "Si119–O226": 1.64}, "broken_bonds_angstrom": {"Si112–Si119": 3.1, "Si114–O226": 3.07, "Si157–O186": 4.23}, "largest_move_of_a_host_atom_angstrom": {"within 5 Å": 2.43, "beyond": 0.91}, "hyperfine_couplings_MHz": [{"atom": "Ge105", "isotope": "Ge-73", "isotropic": -115.0, "principal_values": [-162.0, -91.6, -91.3]}, {"atom": "Si99", "isotope": "Si-29", "isotropic": -53.3, "principal_values": [-57.8, -54.6, -47.5]}, {"atom": "Si100", "isotope": "Si-29", "isotropic": -44.7, "principal_values": [-52.9, -40.9, -40.2]}, {"atom": "Si97", "isotope": "Si-29", "isotropic": -39.1, "principal_values": [-41.1, -38.3, -37.8]}], "localised_orbitals": [{"eV": -0.25, "spin": "up", "filling": 1.0, "share_on_the_near_atoms": 0.35, "largest_shares": {"Ge105": 0.15, "Si94": 0.03, "Si95": 0.03, "Si99": 0.03}}, {"eV": 0.7, "spin": "down", "filling": 0.0, "share_on_the_near_atoms": 0.62, "largest_shares": {"Ge105": 0.34, "Si95": 0.05}}], "included_correction_for_periodic_images_eV": 0.0}, {"charge": "−1", "net_spin_moment_mu_B": 0, "atoms": [{"atom": "H232", "bonds_angstrom": {"Si114": 1.493}, "iao_charge": -0.09}, {"atom": "Si97", "bonds_angstrom": {"Si119": 2.348, "Si85": 2.413, "Si99": 2.424, "Ge87": 2.555}, "bond_angles_degrees": [95.7, 96.7, 104.3, 106.6, 106.8, 141.9], "iao_charge": 0.0, "iao_charge_in_the_clean_stack": -0.06}, {"atom": "Si114", "bonds_angstrom": {"H232": 1.493, "Si120": 2.328, "Si116": 2.331, "Si157": 2.347}, "bond_angles_degrees": [98.9, 99.3, 106.8, 113.8, 113.8, 120.3], "iao_charge": -0.09, "iao_charge_in_the_clean_stack": 0.52}, {"atom": "Ge87", "bonds_angstrom": {"Si88": 2.408, "Ge78": 2.445, "Si96": 2.503, "Si97": 2.555}, "bond_angles_degrees": [99.4, 99.6, 101.3, 102.6, 109.7, 142.2], "iao_charge": -0.03, "iao_charge_in_the_clean_stack": -0.07}, {"atom": "Ge105", "bonds_angstrom": {"Si104": 2.419, "Si95": 2.438, "Si113": 2.45}, "bond_angles_degrees": [100.6, 102.2, 102.8], "iao_charge": -0.34, "iao_charge_in_the_clean_stack": -0.08}, {"atom": "Si112", "bonds_angstrom": {"O161": 1.626, "O186": 1.631, "Si109": 2.312, "Ge101": 2.39}, "bond_angles_degrees": [99.9, 107.6, 108.1, 109.7, 111.6, 118.9], "iao_charge": 1.03, "iao_charge_in_the_clean_stack": 0.53}, {"atom": "Si119", "bonds_angstrom": {"O186": 1.639, "O226": 1.648, "Si117": 2.344, "Si97": 2.348}, "bond_angles_degrees": [93.0, 104.5, 105.5, 105.7, 119.4, 125.3], "iao_charge": 0.97, "iao_charge_in_the_clean_stack": 0.49}, {"atom": "O226", "bonds_angstrom": {"Si157": 1.629, "Si119": 1.648}, "bond_angles_degrees": [145.2], "iao_charge": -0.9, "iao_charge_in_the_clean_stack": -0.91}], "distances_across_the_defect_angstrom": {"Si97–Ge87": 2.55, "Si97–Ge105": 3.34, "Ge87–Ge105": 3.6, "Si97–Si114": 3.8, "Si114–Ge105": 3.98, "Si114–Ge87": 4.1}, "new_bonds_angstrom": {"Ge87–Si97": 2.55, "Si112–O186": 1.63, "Si114–Si157": 2.35, "Si114–H232": 1.49, "Si119–O226": 1.65}, "broken_bonds_angstrom": {"Si112–Si119": 3.11, "Si114–O226": 3.08, "Si157–O186": 4.23}, "largest_move_of_a_host_atom_angstrom": {"within 5 Å": 2.44}, "localised_orbitals": [{"eV": 0.24, "spin": "both", "filling": 1.0, "share_on_the_near_atoms": 0.55, "largest_shares": {"Ge105": 0.24, "Si104": 0.05, "Si99": 0.05, "Si95": 0.05}}], "included_correction_for_periodic_images_eV": 0.02, "near_atoms_angstrom": {"H232": [0.33, -0.21, 0.51], "Si97": [-1.1, -1.39, -1.0], "Si114": [1.13, -0.06, 1.77], "Ge87": [-0.17, -2.31], "Ge105": [-1.58, 1.86, -0.42], "Si119": [-2.41, -1.22, 0.94], "O226": [-1.67, -1.17, 2.42], "Si116": [2.22, 1.99, 1.64], "Si157": [-0.58, -0.39, 3.34], "Si120": [2.54, -1.89, 1.51], "Si96": [2.14, 1.89, -2.27], "Si99": [-0.27, -3.63, -0.58], "Si88": [2.35, -1.93, -2.47], "Si104": [-0.4, 3.98, -0.42], "Si113": [-3.19, 2.16, 1.4], "Si110": [1.1, -3.74, 1.37], "O186": [-2.99, -2.75, 0.79], "Si98": [3.69, -1.85], "O189": [-1.21, 1.0, 3.87], "Si85": [-2.95, -1.72, -2.51], "Si95": [-3.05, 2.06, -2.36], "Si117": [-4.29, 0.15, 1.19], "Ge78": [-0.43, 0.08, -4.46], "Si112": [-4.2, -3.74, 1.24], "O161": [-4.89, -3.13, 2.58], "Ge101": [5.08, -3.78, -0.53], "Si109": [-3.04, 5.81, 1.38]}}, {"charge": "−2", "net_spin_moment_mu_B": 1, "atoms": [{"atom": "H232", "bonds_angstrom": {"Si114": 1.484}, "iao_charge": -0.12}, {"atom": "Si97", "bonds_angstrom": {"Si119": 2.345, "Si85": 2.361, "Si99": 2.371}, "bond_angles_degrees": [98.3, 98.4, 107.9], "iao_charge": -0.09, "iao_charge_in_the_clean_stack": -0.06}, {"atom": "Si114", "bonds_angstrom": {"H232": 1.484, "O226": 1.649, "Si116": 2.324, "Si120": 2.334}, "bond_angles_degrees": [103.9, 104.4, 108.9, 110.1, 114.6, 114.8], "iao_charge": 0.6, "iao_charge_in_the_clean_stack": 0.52}, {"atom": "Ge87", "bonds_angstrom": {"Si88": 2.437, "Ge78": 2.472, "Si96": 2.508}, "bond_angles_degrees": [98.4, 99.9, 102.5], "iao_charge": -0.13, "iao_charge_in_the_clean_stack": -0.07}, {"atom": "Ge105", "bonds_angstrom": {"Si104": 2.429, "Si95": 2.442, "Si113": 2.464}, "bond_angles_degrees": [98.6, 100.9, 101.6], "iao_charge": -0.3, "iao_charge_in_the_clean_stack": -0.08}], "distances_across_the_defect_angstrom": {"Si97–Ge87": 2.8, "Si97–Ge105": 3.38, "Ge87–Ge105": 3.39, "Si114–Ge87": 3.77, "Si97–Si114": 3.79, "Si114–Ge105": 3.82}, "new_bonds_angstrom": {"Si114–H232": 1.48}, "largest_move_of_a_host_atom_angstrom": {"within 5 Å": 0.5}, "hirshfeld_spins": {"Si97": 0.19, "Ge87": 0.15, "Si96": 0.11, "Si76": 0.05}, "hyperfine_couplings_MHz": [{"atom": "Si97", "isotope": "Si-29", "isotropic": -393.0, "principal_values": [-433.2, -373.5, -372.5]}, {"atom": "Ge87", "isotope": "Ge-73", "isotropic": -252.4, "principal_values": [-261.0, -250.7, -245.4]}, {"atom": "Si96", "isotope": "Si-29", "isotropic": -197.6, "principal_values": [-220.2, -188.3, -184.5]}, {"atom": "Si76", "isotope": "Si-29", "isotropic": -67.2, "principal_values": [-75.6, -64.2, -61.8]}], "localised_orbitals": [{"spin": "up", "filling": 1.0, "share_on_the_near_atoms": 0.56, "largest_shares": {"Ge105": 0.22, "Si113": 0.05, "Si104": 0.05, "Si99": 0.05}}, {"eV": 0.6, "spin": "down", "filling": 1.0, "share_on_the_near_atoms": 0.56, "largest_shares": {"Ge105": 0.22, "Si113": 0.06, "Si104": 0.05, "Si99": 0.05}}, {"eV": 1.14, "spin": "up", "filling": 1.0, "share_on_the_near_atoms": 0.61, "largest_shares": {"Si97": 0.15, "Ge87": 0.14, "Si96": 0.1, "Si76": 0.05}}], "included_correction_for_periodic_images_eV": 0.06}], "hydrogen's_vibrations_in_r²SCAN": {"charge": "−1", "stretches_with_only_that_bond's_atoms_moving_per_cm": [{"bond": "Si114–H232", "length_angstrom": 1.484, "with_H": {"harmonic": 2170, "anharmonic_fundamental": 2081}, "with_D": {"harmonic": 1562, "anharmonic_fundamental": 1515}}], "harmonic_modes_of_its_H_with_all_other_atoms_held_per_cm": [583, 731, 2137], "their_zero_point_energy_eV": {"H": 0.214, "D": 0.151}}, "higher_forms_with_the_passivant": {"charge +1": {"r²SCAN": [{"eV_higher": 0.36, "net_spin_moment_mu_B": 0, "new_bonds_angstrom": {"Ge87–Si97": 2.73, "Ge105–H232": 1.53, "Si114–O176": 1.65}, "broken_bonds_angstrom": {"Si116–O176": 2.76}}, {"eV_higher": 0.53, "net_spin_moment_mu_B": 0, "new_bonds_angstrom": {"Ge105–Si114": 2.45, "Si120–H232": 1.48}, "broken_bonds_angstrom": {"Si114–Si120": 3.71}}, {"eV_higher": 0.59, "net_spin_moment_mu_B": 0, "new_bonds_angstrom": {"Ge105–Si114": 2.47, "Si120–H232": 1.49}, "broken_bonds_angstrom": {"Si114–Si120": 3.76}}, {"net_spin_moment_mu_B": 0, "new_bonds_angstrom": {"Si114–Si157": 2.33, "Si114–H232": 1.51, "Si116–O226": 1.63}, "broken_bonds_angstrom": {"Si114–Si116": 2.98, "Si157–O226": 3.29}}, {"eV_higher": 1.23, "net_spin_moment_mu_B": 0, "new_bonds_angstrom": {"Si97–Si112": 2.5, "Ge105–Si119": 2.47, "Si114–Si119": 2.35, "O226–H232": 0.99}, "broken_bonds_angstrom": {"Si112–Si119": 4.18, "Si117–Si119": 3.95}}]}, "charge 0": {"r²SCAN": [{"eV_higher": 0.5, "net_spin_moment_mu_B": 1, "new_bonds_angstrom": {"Ge87–Si97": 2.71, "Ge105–H232": 1.54}}, {"eV_higher": 0.58, "net_spin_moment_mu_B": 1, "new_bonds_angstrom": {"Si97–Si114": 2.56, "Ge105–Si114": 2.46, "Si120–H232": 1.48}, "broken_bonds_angstrom": {"Si114–Si120": 3.67}}, {"eV_higher": 0.64, "net_spin_moment_mu_B": 1, "new_bonds_angstrom": {"Si97–H232": 1.5}}, {"eV_higher": 0.7, "net_spin_moment_mu_B": 1, "new_bonds_angstrom": {"Ge87–H232": 1.54}}]}, "charge −1": {"r²SCAN": [{"eV_higher": 0.42, "net_spin_moment_mu_B": 0, "new_bonds_angstrom": {"Si97–Si114": 2.5, "Ge105–Si114": 2.44, "Si120–H232": 1.48}, "broken_bonds_angstrom": {"Si114–Si120": 3.64}}, {"eV_higher": 0.5, "net_spin_moment_mu_B": 0, "new_bonds_angstrom": {"Ge87–Si97": 2.67, "Si97–Si114": 2.54, "Ge105–H232": 1.54}, "broken_bonds_angstrom": {"Si85–Si97": 2.92}}, {"eV_higher": 0.63, "net_spin_moment_mu_B": 0, "new_bonds_angstrom": {"Si97–H232": 1.49}}, {"eV_higher": 0.75, "net_spin_moment_mu_B": 0, "new_bonds_angstrom": {"Ge87–H232": 1.54, "Si97–Si114": 2.63}}, {"eV_higher": 1.76, "net_spin_moment_mu_B": 0, "new_bonds_angstrom": {"Ge87–Si97": 2.66, "Si97–Si114": 2.63, "O226–H232": 0.97}, "broken_bonds_angstrom": {"Si85–Si97": 2.7}}]}, "charge −2": {"r²SCAN": [{"eV_higher": 0.61, "net_spin_moment_mu_B": 1, "new_bonds_angstrom": {"Si97–H232": 1.5}}, {"net_spin_moment_mu_B": 1, "new_bonds_angstrom": {"Si114–Si157": 2.33, "Si114–H232": 1.5, "Si116–O226": 1.63}, "broken_bonds_angstrom": {"Si114–Si116": 3.03, "Si157–O226": 3.25}}, {"eV_higher": 0.82, "net_spin_moment_mu_B": 1, "new_bonds_angstrom": {"Ge87–H232": 1.54}}]}}, "charges_tried_and_not_held_with_the_passivant": {"r²SCAN": {"−3": "an electron lay in the stack's own empty states, wholly or in part"}}, "run_times": ["r²SCAN relaxation in our DFT code, 100 runs (230 to 232 atoms): 51 to 1,482 s each on 16 vCPUs (AMD EPYC, AMD EPYC 9755, Intel Xeon, Intel Xeon 6975P-C, Intel Xeon Platinum 8259CL).", "search of the defect's forms with the learned potential PET-MAD, 6 runs (230 to 232 atoms): 178 to 485 s each on 16 vCPUs (AMD EPYC, Intel Xeon).", "r²SCAN single point with a search for lower states in our DFT code, 10 runs (230 to 232 atoms): 135 to 416 s each on 16 vCPUs (AMD EPYC, AMD EPYC 9755, Intel Xeon, Intel Xeon 6975P-C).", "r²SCAN rough single points on the proposed forms in our DFT code, 20 runs (230 to 232 atoms): 39 to 249 s each on 16 vCPUs (AMD EPYC, AMD EPYC 9755, Intel Xeon, Intel Xeon 6975P-C, Intel Xeon Platinum 8488C).", "relaxations with a learned potential, and not DFT, 25 runs (230 to 232 atoms): 5 to 16 s each on one shared H100.", "HSE06 relaxation in our DFT code, 16 runs (230 to 232 atoms): 279 to 2,042 s each on 16 vCPUs (AMD EPYC, AMD EPYC 9755, Intel Xeon, Intel Xeon 6975P-C, Intel Xeon Platinum 8375C, Intel Xeon Platinum 8488C).", "HSE06 single point with a search for lower states in our DFT code (231 atoms): 31 s on one H200.", "HSE06 single point with a search for lower states in our DFT code, 7 runs (230 to 232 atoms): 608 to 1,211 s each on 32 vCPUs (AMD EPYC, AMD EPYC 9755, Intel Xeon).", "HISS single point with a search for lower states in our DFT code, 4 runs (230 atoms): 540 to 1,136 s each on 32 vCPUs (AMD EPYC, Intel Xeon).", "HISS single point with a search for lower states in our DFT code (231 atoms): 48 s on one H200.", "TASK single point with a search for lower states in our DFT code, 5 runs (230 to 231 atoms): 120 to 261 s each on 16 vCPUs (AMD EPYC, Intel Xeon).", "r²SCAN relaxation in our DFT code, 54 runs (231 atoms): 11 to 28 s each on one H100.", "r²SCAN single point with a search for lower states in our DFT code, 10 runs (231 atoms): 13 to 41 s each on one H100.", "HSE06 relaxation in our DFT code, 10 runs (231 to 232 atoms): 16 to 32 s each on one H100.", "HSE06 single point with a search for lower states in our DFT code, 4 runs (231 atoms): 35 to 45 s each on one H100.", "HISS single point with a search for lower states in our DFT code, 4 runs (231 atoms): 51 to 77 s each on one H100.", "TASK single point with a search for lower states in our DFT code, 4 runs (231 atoms): 11 to 19 s each on one H100.", "r²SCAN displacements of hydrogen in our DFT code (231 atoms): 655 s on 16 vCPUs (AMD EPYC 9755)."]}